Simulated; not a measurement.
{"formula": "W2N3", "space_group": "P3_1", "property": "Bader charges", "method": {"name": "r²SCAN, with Bader's analysis of the density", "program": "our DFT code", "known_error": "In our tests on over 100 crystals, our DFT code's and VASP's mean charges of an element differed by 0.01 e in the median, and by about 0.3 e at most, in perchlorates, where our DFT code's match a calculation with all the electrons."}, "notes": ["Sites are numbered by element in the order of the structure's list, and are given only where an element's atoms differ by 0.05 e or more.", "A Bader charge is not an oxidation state: in a salt it's usually smaller, and in an alloy it also counts how the atoms share the space.", "Our own script averages the atoms' charges, and gives any maximum of the density on a bond between two like atoms of a non-metal or metalloid to those atoms.", "Electrons between the atoms, as in an electride, count as an atom's unless the density has a maximum there.", "The values leave out spin–orbit coupling."], "caution": "The crystal's structure or ground state is in some doubt; see the notes after the results.", "values": {"mean_charges_e": {"W": 2.07, "N": -1.38}, "charges_of_unlike_sites_e": {"W1": 1.88, "W2": 1.91, "W3": 2.58, "W4": 1.91}, "mean_basin_volumes_Å3": {"W": 10.4, "N": 11.2}}, "structure": {"cell": {"a": 4.975, "c": 15.215}, "sites": [["W", "3a", 0.1054, 0.5507, 0], ["W", "3a", 0.1082, 0.2198, 0.6747], ["W", "3a", 0.1079, 0.5541, 0.179], ["W", "3a", 0.4431, 0.2259, 0.008], ["N", "3a", 0.105, 0.222, 0.2542], ["N", "3a", 0.1131, 0.5502, 0.5876], ["N", "3a", 0.1113, 0.8732, 0.0885], ["N", "3a", 0.1286, 0.5712, 0.7552], ["N", "3a", 0.446, 0.2116, 0.7558], ["N", "3a", 0.4454, 0.2324, 0.5885]], "relaxed_in": "r²SCAN", "starting_structure": "a calculated one from the Open Quantum Materials Database"}, "ground_state": {"method": "r²SCAN", "program": "our DFT code", "energy_above_hull_meV_per_atom": 0, "magnetic_order": "none"}, "notes_on_the_results": {"notes": ["The remaining notes are on the crystal's structure and ground state.", "The ground state's bands, in r²SCAN, touch or overlap only slightly, and that functional can close a real gap."]}, "run_times": {"this_property": ["Our DFT code, r²SCAN single point with Bader charges (30 atoms, 324 k-points): 50 s on 16 vCPUs (AMD EPYC)."]}}